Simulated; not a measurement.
{"formula": "NbIrPd", "space_group": "Cmcm", "property": "plasma frequency and Fermi velocity", "method": {"name": "r²SCAN", "program": "The DFT code and BoltzTraP2 26.3.1", "known_error": "In our tests on 28 metals, its plasma frequencies missed the measured ones by 13% in the median and were mostly too high, most of all in the magnets Fe and FeSn, at 1.7 and 2.6 times the measured."}, "notes": ["BoltzTraP2 interpolated the bands from 375 irreducible k-points. The sums over the Fermi surface are at 300 K, without spin–orbit coupling. The plasma frequency is Drude's, unscreened. All electrons are taken to have one mean free path λ, which isn't calculated. Correlations that make electrons heavier are left out."], "caution": "The crystal's structure or ground state is in some doubt; see the notes after the results.", "values": {"plasma_frequency_eV": 4.42, "rms_fermi_velocity_1e5_m_per_s": 5.63, "resistivity_times_mean_free_path_1e-16_ohm_m2": 14.9, "lowest_plasma_frequency_eV": 2.73, "highest_plasma_frequency_eV": 5.6, "resistivity_times_mean_free_path_along_best_axis_1e-16_ohm_m2": 9.19, "resistivity_times_mean_free_path_along_worst_axis_1e-16_ohm_m2": 38.2}, "structure": {"cell": {"a": 3.547, "b": 12.941, "c": 4.079}, "sites": [["Nb", "4c", 0, 0.095, 0.25], ["Ir", "4c", 0, 0.428, 0.25], ["Pd", "4c", 0, 0.7562, 0.25]], "relaxed_in": "r²SCAN", "starting_structure": "a calculated one from the Alexandria database"}, "ground_state": {"method": "r²SCAN", "program": "dft", "energy_above_hull_meV_per_atom": 72, "magnetic_order": "none"}, "notes_on_the_results": {"notes": ["The plasma frequency is 5.60 eV along a, 4.44 along c and 2.73 along b, with a root mean square of 4.42. On their own k-mesh, these sums have 0.37 states per eV and atom at the Fermi level.", "The resistivity times λ is 9.19 × 10⁻¹⁶ Ω m² along a, 15.1 along c and 38.2 along b, with a harmonic mean of 14.9.", "The remaining notes are on the crystal's structure and ground state.", "Started from a learned potential's guess instead, DFT relaxes the crystal into another form, with space group Cmcm and 15.51 Å³ per atom, which is 41 meV per atom lower, and which the energy above the hull doesn't count."]}, "run_times": {"this_property": ["r²SCAN single point with band energies, 2 runs (6 atoms, 450 k-points): 25 s (bands at 320 k-points) and 42 s (bands at 156 k-points) on 4 vCPUs (Intel Xeon).", "r²SCAN single point with band energies (6 atoms, 450 k-points, bands at 375 k-points): 8 s on 16 vCPUs (Intel Xeon).", "BoltzTraP2, band interpolation and Boltzmann transport, 2 runs (6 atoms, 5 bands): 6 s (156 irreducible k-points) and 6 s (375 irreducible k-points) on 4 vCPUs (AMD EPYC).", "Together these used 7.4 vCPU-minutes."]}}